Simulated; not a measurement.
{"material": "P4/mbm Hf₃Ge₂(110) on I4/mmm Pt₂Si(101)", "family": "joints between two conductors", "design": {"substrate": "Pt2Si", "film": "Hf3Ge2", "fit": 1}, "method": "One abrupt interface between two stoichiometric slabs in vacuum, at 0 K, with the film strained to the substrate. Indices are on the axes of each space group's standard setting. Each crystal was relaxed beforehand in r²SCAN+rVV10 in VASP. The learned potential PET-MAD ranked its faces and endings, and with D3 chose the arrangement, and but for magnetic metals and some other magnets set the film's thinning and inner displacements and each slab's far face, which DFT holds as they are. r²SCAN+rVV10 in our DFT code (PAW, 480 eV, dipole correction) relaxed up to 6 Å on each side of the interface, and the same atoms of each slab alone, for up to three pairs of endings. The values are those of the pair with the highest work of separation less the cost of its two cuts, which is the potential's less what the bare slabs gain in DFT.", "check_against_measurements": {"summary": "The works were compared with published values for 30 pairs. The 6 pairs of solid elements, whose values rest on estimated surface energies, were 0.27 J/m² off (root mean square), but the 24 of a metal on a carbide, nitride or boride, mostly measured as liquid drops and then raised by 28% (the median by which the solid metals' calculated surface energies exceed their liquids' measured surface tensions), were 1.3 J/m² too high on average, and their differences hardly beat predicting none (1.15 against 1.26 J/m²). The work functions of 41 faces, nearly all of elements, were 0.31 eV off, and 0.11 eV too low on average. Works between other compounds, and the distance, are unchecked. About a fifth of the library was added after this comparison: most of its magnets, ordered alloys and semimetals, every crystal of over 24 atoms, and those with Pr, Nd or a noble gas.", "properties": {"work of separation": {"bar": "missed, with an error in a change of 1.18 J/m², against a bar of 0.45 and 1.44 for predicting no change", "least_change_taken_as_resolved": "1.45 J/m²"}, "contact potential": {"bar": "missed, with an error in a change of 0.41 eV, against a bar of 0.30 and 0.82 for predicting no change", "least_change_taken_as_resolved": "0.45 eV"}}}, "warnings": ["Nothing tests how far the two crystals would react in time, or whether this interface could be grown. Other faces, endings or oxygen contents can give very different values."], "caution": "Some of these results are doubtful; see the notes after them.", "substrate": {"formula": "Pt2Si", "space_group": "I4/mmm", "lattice_lengths_A": [3.938, 3.938, 5.954], "face": "(101)", "cells_in_the_ending": 1, "outer_planes_before_relaxing": "Pt, Si at 0.8 Å, Pt at 1.6 Å", "on_the_relaxed_bare_face": "each element's outermost atom lies at a depth of 0.0 Å for Pt and 0.5 Å for Si", "bare_work_function_eV": 5.03}, "film": {"formula": "Hf3Ge2", "space_group": "P4/mbm", "lattice_lengths_A": [7.088, 7.088, 3.684], "face": "(110)", "cells_in_the_ending": 1, "outer_planes_before_relaxing": "Ge, Hf at 0.4 Å, Hf₂ at 1.2 Å, Hf at 2.0 Å", "on_the_relaxed_bare_face": "each element's outermost atom lies at a depth of 0.0 Å for Ge and 0.5 Å for Hf", "note": "The lattice lengths are the unstrained crystal's, and the bare levels the strained film's.", "bare_work_function_eV": 4.4}, "fit": "2 cells of Hf₃Ge₂(110) on 5 of Pt₂Si(101), with [001] along [10-1], in 70.3 Å² and 120 atoms; the film is strained by −1.8% and −3.1% in the plane and +2.4% along its normal", "values": {"work_of_separation_J_per_m2": 3.48, "shortest_distance_across_A": 2.43, "contact_potential_eV": -0.63}, "standard_errors": {}, "definitions": {"work_of_separation_J_per_m2": "The energy to part the interface into two relaxed slabs, with the film still strained.", "shortest_distance_across_A": "The shortest distance between an atom of the substrate and one of the film.", "contact_potential_eV": "The film's work function less the substrate's, on the bare faces that join."}, "search": ["the learned potential PET-MAD, with D3's dispersion, relaxed 30 placings of 3 pairs of endings, and has a work of separation of 3.66 J/m² for this one", "Pt₂Si ends, before relaxing and in one cell of its face, in Pt, Si at 0.8 Å, Pt at 1.6 Å", "Hf₃Ge₂ ends, before relaxing and in one cell of its face, in Ge, Hf at 0.4 Å, Hf₂ at 1.2 Å, Hf at 2.0 Å"], "other_endings": ["in the same DFT with Hf₃Ge₂ ending in Hf₂Ge₂, Ge at 1.3 Å, Hf at 1.7 Å, Hf₂ at 2.5 Å, which ranks 0.60 J/m² behind: contact potential −0.65 eV and work of separation 2.90 J/m², with a bare work function of 4.38 eV for Hf₃Ge₂ and Ge–Pt nearest across (its joined cell's furthest atom, of Pt, moved 0.32 Å)", "in the same DFT with Hf₃Ge₂ ending in HfGe, Ge at 1.3 Å, Hf at 1.7 Å, Hf₂ at 2.5 Å (the cut goes through a plane of Hf₂Ge₂, and leaves it partly filled, with HfGe), which ranks 0.89 J/m² behind: contact potential −0.73 eV and work of separation 2.54 J/m², with a bare work function of 4.30 eV for Hf₃Ge₂ and Ge–Pt nearest across (its joined cell's furthest atom, of Pt, moved 1.94 Å; less sure, for a rearranged joined cell)"], "bonding": "shortest distance across 2.43 Å (Ge–Si, the film's atom first); contacts within 1.17 times their covalent radii and 0.7 Å of both atoms' shortest: Ge–Si 1.4 per nm² at 2.43 Å, Ge–Pt 7.1 per nm² at 2.46–2.80 Å, Hf–Pt 19.9 per nm² at 2.58–3.23 Å, Hf–Si 7.1 per nm² at 2.93–3.27 Å", "structure": {"cell_A": [[0.0, 7.139, 0.0], [-9.845, 3.569, 0.0], [0.0, 0.0, 40.32]], "symbols": "Pt Si Pt Pt Si Pt Pt Si Pt Pt Si Pt Pt Si Pt Pt Si Pt Pt Si Pt Pt Si Pt Pt Si Pt Pt Si Pt Pt Si Pt Pt Si Pt Pt Si Pt Pt Si Pt Pt Si Pt Pt Si Pt Pt Si Pt Pt Si Pt Pt Si Pt Pt Si Pt Hf Hf Ge Ge Ge Hf Hf Hf Hf Ge Hf Hf Ge Ge Ge Hf Hf Hf Hf Ge Hf Hf Ge Ge Ge Hf Hf Hf Hf Ge Hf Hf Ge Ge Ge Hf Hf Hf Hf Ge Hf Hf Ge Ge Ge Hf Hf Hf Hf Ge Hf Hf Ge Ge Ge Hf Hf Hf Hf Ge", "substrate_atoms": 60, "positions_from_the_learned_potential_A": [[-5.91, 8.72, 6.8], [-3.94, 7.52, 7.28], [-3.94, 2.79, 8.24], [-3.94, 7.56, 9.82], [-3.94, 2.77, 10.65], [-5.91, 8.69, 11.46], [-3.94, 2.64, 13.1], [-5.87, 8.56, 13.92], [-3.92, 7.33, 14.8], [-5.9, 8.64, 16.37], [-7.63, 7.15, 16.99], [-3.84, 2.46, 18.22], [-3.94, 5.16, 6.8], [-1.97, 3.95, 7.28], [-1.97, 6.36, 8.24], [-1.97, 3.99, 9.82], [-1.97, 6.34, 10.65], [-3.94, 5.12, 11.46], [-1.97, 6.21, 13.1], [-3.92, 5.01, 13.9], [-1.92, 3.78, 14.72], [-3.93, 4.83, 16.27], [-6.02, 3.9, 17.05], [-2.0, 6.25, 17.64], [-1.97, 1.59, 6.8], [-0.0, 0.38, 7.28], [-0.0, 2.79, 8.24], [-0.0, 0.42, 9.82], [-0.0, 2.77, 10.65], [-1.97, 1.55, 11.46], [-0.0, 2.64, 13.1], [-1.97, 1.43, 13.94], [-0.04, 0.2, 14.74], [-1.93, 1.51, 16.36], [-4.11, 7.35, 17.31], [-9.66, 6.33, 18.13], [-0.0, 5.16, 6.8], [-7.88, 7.52, 7.28], [-7.88, 9.93, 8.24], [-7.88, 7.56, 9.82], [-7.88, 9.91, 10.65], [-0.0, 5.12, 11.46], [-7.88, 9.78, 13.1], [-9.84, 8.6, 13.94], [-7.85, 7.36, 14.66], [-9.68, 8.59, 16.38], [-1.91, 3.76, 17.23], [-8.04, 8.72, 18.79], [-7.88, 5.16, 6.8], [-5.91, 3.95, 7.28], [-5.91, 6.36, 8.24], [-5.91, 3.99, 9.82], [-5.91, 6.34, 10.65], [-7.88, 5.12, 11.46], [-5.91, 6.21, 13.1], [-7.92, 4.99, 13.91], [-5.94, 3.8, 14.66], [-8.03, 4.91, 16.38], [-9.53, 3.55, 17.79], [-4.66, 5.31, 18.81], [-9.43, 8.73, 33.25], [-3.13, 5.16, 33.25], [-7.53, 3.38, 33.51], [-5.03, 3.38, 33.52], [-1.36, 6.94, 32.23], [-6.28, 8.73, 31.81], [-3.81, 6.95, 30.87], [-8.75, 3.38, 30.87], [-1.36, 5.16, 30.09], [-6.28, 3.38, 29.71], [-4.63, 8.73, 28.34], [-7.93, 8.73, 28.34], [-2.64, 6.95, 28.34], [-0.07, 6.95, 28.34], [-6.28, 3.38, 26.98], [-1.36, 5.16, 26.6], [-8.74, 3.38, 25.77], [-3.82, 6.95, 25.77], [-6.28, 8.73, 24.94], [-1.35, 6.94, 24.56], [-9.57, 8.73, 23.18], [-2.97, 5.17, 23.2], [-7.58, 3.38, 23.22], [-4.98, 3.39, 23.25], [-1.35, 6.94, 21.77], [-6.28, 8.76, 21.54], [-3.81, 7.03, 20.65], [-8.74, 3.55, 20.64], [-1.06, 5.1, 19.75], [-6.24, 3.35, 19.4], [-9.43, 5.16, 33.25], [-3.13, 1.59, 33.25], [-7.53, 6.95, 33.51], [-5.03, 6.95, 33.52], [-1.36, 3.38, 32.23], [-6.28, 5.16, 31.81], [-3.81, 3.38, 30.87], [-8.75, 6.95, 30.87], [-1.36, 1.59, 30.09], [-6.28, 6.95, 29.71], [-4.63, 5.16, 28.34], [-7.93, 5.16, 28.34], [-2.64, 3.38, 28.34], [-0.07, 3.38, 28.34], [-6.28, 6.95, 26.98], [-1.36, 1.6, 26.6], [-8.74, 6.95, 25.77], [-3.82, 3.38, 25.77], [-6.28, 5.16, 24.94], [-1.35, 3.38, 24.56], [-9.57, 5.15, 23.23], [-2.99, 1.59, 23.19], [-7.57, 6.95, 23.23], [-4.98, 6.95, 23.22], [-1.35, 3.31, 21.78], [-6.27, 5.16, 21.52], [-3.79, 3.41, 20.73], [-8.74, 6.79, 20.7], [-1.54, 1.47, 19.54], [-6.31, 6.99, 19.5]], "relaxed_positions_A": [[-5.91, 8.72, 6.8], [-3.94, 7.52, 7.28], [-3.94, 2.79, 8.24], [-3.94, 7.56, 9.82], [-3.94, 2.77, 10.65], [-5.91, 8.69, 11.46], [-3.94, 2.64, 13.1], [-5.87, 8.56, 13.93], [-3.92, 7.34, 14.78], [-5.91, 8.64, 16.36], [-7.63, 7.14, 17.02], [-3.86, 2.48, 18.22], [-3.94, 5.16, 6.8], [-1.97, 3.95, 7.28], [-1.97, 6.36, 8.24], [-1.97, 3.99, 9.82], [-1.97, 6.34, 10.65], [-3.94, 5.12, 11.46], [-1.97, 6.21, 13.1], [-3.92, 5.0, 13.89], [-1.91, 3.78, 14.73], [-3.93, 4.82, 16.26], [-5.99, 3.88, 17.04], [-2.04, 6.19, 17.68], [-1.97, 1.59, 6.8], [-0.0, 0.38, 7.28], [-0.0, 2.79, 8.24], [-0.0, 0.42, 9.82], [-0.0, 2.77, 10.65], [-1.97, 1.55, 11.46], [0.0, 2.64, 13.1], [-1.97, 1.43, 13.95], [-0.05, 0.19, 14.77], [-1.95, 1.47, 16.39], [-4.08, 7.37, 17.29], [-9.68, 6.3, 18.12], [-0.0, 5.16, 6.8], [-7.88, 7.52, 7.28], [-7.88, 9.93, 8.24], [-7.88, 7.56, 9.82], [-7.88, 9.91, 10.65], [0.0, 5.12, 11.46], [-7.88, 9.78, 13.1], [-9.84, 8.6, 13.95], [-7.86, 7.37, 14.67], [-9.73, 8.55, 16.41], [-1.93, 3.73, 17.28], [-8.0, 8.83, 18.73], [-7.88, 5.16, 6.8], [-5.91, 3.95, 7.28], [-5.91, 6.36, 8.24], [-5.91, 3.99, 9.82], [-5.91, 6.34, 10.65], [-7.88, 5.12, 11.46], [-5.91, 6.21, 13.1], [-7.94, 4.99, 13.93], [-5.95, 3.81, 14.64], [-8.01, 4.89, 16.4], [-9.6, 3.56, 17.76], [-4.61, 5.3, 18.83], [-9.42, 8.75, 33.25], [-3.11, 5.18, 33.25], [-7.52, 3.4, 33.52], [-5.01, 3.39, 33.52], [-1.34, 6.96, 32.23], [-6.26, 8.75, 31.81], [-3.79, 6.96, 30.88], [-8.73, 3.39, 30.87], [-1.34, 5.18, 30.1], [-6.26, 3.4, 29.71], [-4.61, 8.75, 28.34], [-7.92, 8.75, 28.34], [-2.62, 6.97, 28.34], [-0.06, 6.97, 28.34], [-6.26, 3.4, 26.99], [-1.34, 5.18, 26.6], [-8.72, 3.39, 25.77], [-3.8, 6.97, 25.77], [-6.26, 8.75, 24.94], [-1.34, 6.96, 24.56], [-9.54, 8.75, 23.17], [-2.97, 5.18, 23.2], [-7.55, 3.39, 23.21], [-4.98, 3.4, 23.23], [-1.35, 6.97, 21.83], [-6.26, 8.76, 21.5], [-3.81, 7.05, 20.65], [-8.74, 3.56, 20.64], [-1.11, 5.14, 19.84], [-6.23, 3.39, 19.41], [-9.42, 5.18, 33.25], [-3.11, 1.61, 33.25], [-7.52, 6.97, 33.52], [-5.01, 6.96, 33.52], [-1.34, 3.39, 32.23], [-6.26, 5.18, 31.81], [-3.79, 3.39, 30.88], [-8.73, 6.96, 30.87], [-1.34, 1.61, 30.1], [-6.26, 6.97, 29.71], [-4.61, 5.18, 28.34], [-7.92, 5.18, 28.34], [-2.62, 3.4, 28.34], [-0.06, 3.4, 28.34], [-6.26, 6.97, 26.99], [-1.34, 1.61, 26.6], [-8.72, 6.96, 25.77], [-3.8, 3.4, 25.77], [-6.26, 5.18, 24.94], [-1.33, 3.4, 24.55], [-9.53, 5.17, 23.22], [-3.0, 1.61, 23.21], [-7.55, 6.96, 23.21], [-4.97, 6.96, 23.21], [-1.34, 3.3, 21.82], [-6.25, 5.18, 21.5], [-3.77, 3.39, 20.74], [-8.73, 6.83, 20.65], [-1.52, 1.45, 19.58], [-6.29, 7.0, 19.44]], "largest_force_eV_per_A": 0.042}, "notes_on_the_results": {"warnings": ["The joined cell has rearranged, moving an atom of Pt in Pt₂Si by 1.6 Å, and another search could end elsewhere."]}, "run_times": ["structure search with the learned potential PET-MAD and D3 (120 atoms): 190 s on 16 vCPUs (AMD EPYC).", "r²SCAN+rVV10 relaxation of a slab in our DFT code, 7 runs (60 to 120 atoms): 95 to 636 s each on 16 vCPUs (Intel Xeon).", "r²SCAN+rVV10 single point of a slab in our DFT code, 7 runs (60 to 120 atoms): 94 to 1,005 s each on 16 vCPUs (Intel Xeon)."]}